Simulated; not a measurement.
{"material": "amorphous Al₂O₃ on Si", "family": "amorphous insulators on silicon, germanium and other cubic channels", "design": {"channel": "Si", "host": "Al", "guest": null, "share": 0.2, "nitrogen": 0}, "what": "one periodic stack of amorphous Al₂O₃ and Si(001), with two interfaces", "formula": "Al54O97Si88", "method": "A stack is periodic, with two abrupt interfaces on Si(001), and has no native oxide, interlayer, hydrogen or fixed charge. The insulator has just enough extra anions to take the electrons of the faces' cut bonds. The insulator was melted and quenched between the faces by the learned potential PET-MAD, with every mass set to 25 u, under restraints that keep the channel whole, its back bonds free of anions, the anions apart and the film unpolarised. Then r²SCAN relaxed it for up to about eight steps at one k-point, with the channel's inner planes held, and lined up the two sides by the potentials at their atoms. The insulator's edges are medians over 6 cells of the glass alone, which PET-MAD quenched and r²SCAN relaxed. They are from PBE0 with 1/ε∞ of exact exchange, in one snapshot of PET-MAD's zero-point and 300 K vibrations. The channel's edges are HSE06's at r²SCAN's lattice, with the valence edge raised as spin–orbit coupling raises r²SCAN's. The code is our DFT code, but for the channel's lattice and spin–orbit shift and the glass's ε∞, which are VASP's.", "check_against_measurements": {"summary": "This method failed its check, against internal photoemission from one group on 12 channels and photoemission from seven groups on silicon. Between channels, a change in the insulator's conduction edge over the channel's valence edge was 0.68 eV off (root mean square), where 0.5 was allowed and predicting no change gives 0.70. A change of insulator was 0.69 eV off for electrons, against 0.64, and 0.87 for holes, against 0.92. Without silica, both were about twice as far off as predicting no change. Against internal photoemission, the conduction edges of insulators other than silica lay 0.5 eV too low on silicon, on average, and 0.5 eV too high on germanium. Barriers for holes were 0.7 eV too high on average, and Al₂O₃'s and HfO₂'s on silicon 0.9 to 2.3 eV too high. Nine of the alloy channels weren't compared, SiGe among them. The channel's gap, which the barrier for electrons subtracts, is unchecked, as are the density, the permittivity and the bonds.", "properties": {}}, "caveats": ["The potential feels no long-range field, and it sets where the ions near the interface end up, and so the interface's dipole. Melting eight pairs again in r²SCAN moved their mean barriers by up to 0.7 eV, and the standard errors leave that out.", "A stack has a gap if r²SCAN gives it over 0.3 eV at its one k-point. The others are averaged in, and the mean is unsound if they are the majority.", "By our own rule, a cell is partly crystallised if its cations' strongest Bragg peak is over half a perfect crystal's. Glassy ones have 0.15 to 0.4 of it, and some lie between.", "The hybrid's gaps of these glasses can miss those of real films by about 2 eV either way. Silica's is 9.9 eV against a measured 8.9 (Afanas'ev and Stesmans, 2000)."], "why_null": "On silicon, melts by this potential put the conduction edges of Al₂O₃, AlN and ZrO₂ 0.9 to 1.7 eV below those from internal photoemission, so such melts' barriers are left null where the cations are mostly Al or mostly Zr.", "against_photoemission": "In this design's mean, the insulator's conduction edge over the channel's valence edge is 1.12 eV below the median of 4 series of measurements (whose values span 0.6 eV), and the barrier for holes is 1.76 eV above the median of 6 series of measurements (whose values span 1.0 eV).", "this_stack": {"electron_barrier_ev": null, "hole_barrier_ev": null, "r2scan_gap_at_one_k_point_ev": 0.614}, "mean_of_all_stacks": {"electron_barrier_ev": null, "hole_barrier_ev": null, "percent_with_a_gap": 90.0}, "partly_crystallised": false, "strongest_bragg_peak_of_the_cations": 0.244, "mean_atom_of_the_channel_faces": {"bonds_to_insulator_anions": 2.0, "bonds_to_insulator_cations": 0.0, "bonds_along_the_face": 0.0, "share_with_under_four_bonds": 0.0}, "largest_force_left_ev_angstrom": 0.486, "quench_ps": 14.1, "structure_from_learned_potential": {"lattice_angstrom": [[10.88, 0.0, 0.0], [0.0, 10.88, 0.0], [0.0, 0.0, 32.276]], "sites_fractional": [["Si", 0.0188, 0.0185, 0.4235], ["Si", 0.2259, 0.224, 0.4232], ["Si", 0.9759, 0.4619, 0.4217], ["Si", 0.2624, 0.7698, 0.422], ["Si", 0.473, 0.972, 0.4268], ["Si", 0.7638, 0.2655, 0.4178], ["Si", 0.5206, 0.5166, 0.4231], ["Si", 0.7246, 0.7256, 0.4229], ["Si", 0.1243, 0.3668, 0.3795], ["Si", 0.3734, 0.1188, 0.3824], ["Si", 0.1247, 0.8784, 0.3797], ["Si", 0.3734, 0.6238, 0.3817], ["Si", 0.6227, 0.377, 0.3783], ["Si", 0.8763, 0.1214, 0.3792], ["Si", 0.6187, 0.8716, 0.3817], ["Si", 0.8757, 0.6218, 0.3827], ["Si", 0.9981, 0.247, 0.3364], ["Si", 0.2503, 0.0005, 0.3372], ["Si", 0.9992, 0.7487, 0.3391], ["Si", 0.2488, 0.499, 0.3388], ["Si", 0.4966, 0.2469, 0.3387], ["Si", 0.7467, 0.9965, 0.3387], ["Si", 0.4973, 0.7479, 0.3378], ["Si", 0.7511, 0.5012, 0.3373], ["Si", 0.125, 0.125, 0.2949], ["Si", 0.375, 0.375, 0.2949], ["Si", 0.125, 0.625, 0.2949], ["Si", 0.375, 0.875, 0.2949], ["Si", 0.625, 0.125, 0.2949], ["Si", 0.875, 0.375, 0.2949], ["Si", 0.625, 0.625, 0.2949], ["Si", 0.875, 0.875, 0.2949], ["Si", 0.0, 0.0, 0.2528], ["Si", 0.25, 0.25, 0.2528], ["Si", 0.0, 0.5, 0.2528], ["Si", 0.25, 0.75, 0.2528], ["Si", 0.5, 0.0, 0.2528], ["Si", 0.75, 0.25, 0.2528], ["Si", 0.5, 0.5, 0.2528], ["Si", 0.75, 0.75, 0.2528], ["Si", 0.125, 0.375, 0.2107], ["Si", 0.375, 0.125, 0.2107], ["Si", 0.125, 0.875, 0.2107], ["Si", 0.375, 0.625, 0.2107], ["Si", 0.625, 0.375, 0.2107], ["Si", 0.875, 0.125, 0.2107], ["Si", 0.625, 0.875, 0.2107], ["Si", 0.875, 0.625, 0.2107], ["Si", 0.0, 0.25, 0.1685], ["Si", 0.25, 0.0, 0.1685], ["Si", 0.0, 0.75, 0.1685], ["Si", 0.25, 0.5, 0.1685], ["Si", 0.5, 0.25, 0.1685], ["Si", 0.75, 0.0, 0.1685], ["Si", 0.5, 0.75, 0.1685], ["Si", 0.75, 0.5, 0.1685], ["Si", 0.125, 0.125, 0.1264], ["Si", 0.375, 0.375, 0.1264], ["Si", 0.125, 0.625, 0.1264], ["Si", 0.375, 0.875, 0.1264], ["Si", 0.625, 0.125, 0.1264], ["Si", 0.875, 0.375, 0.1264], ["Si", 0.625, 0.625, 0.1264], ["Si", 0.875, 0.875, 0.1264], ["Si", 0.9974, 0.009, 0.084], ["Si", 0.2539, 0.2456, 0.0837], ["Si", 0.0045, 0.5005, 0.0854], ["Si", 0.2481, 0.7497, 0.0838], ["Si", 0.5026, 0.9998, 0.0827], ["Si", 0.7516, 0.2507, 0.0814], ["Si", 0.5012, 0.5024, 0.0821], ["Si", 0.7486, 0.7483, 0.0843], ["Si", 0.1318, 0.3776, 0.0439], ["Si", 0.3827, 0.1279, 0.0389], ["Si", 0.1308, 0.8897, 0.0447], ["Si", 0.3699, 0.6254, 0.0396], ["Si", 0.6358, 0.3862, 0.0384], ["Si", 0.8803, 0.1296, 0.0365], ["Si", 0.6265, 0.8703, 0.0402], ["Si", 0.8844, 0.6304, 0.0444], ["Si", 0.9935, 0.2871, 0.9977], ["Si", 0.2691, 0.9861, 0.9976], ["Si", 0.9898, 0.7807, 0.0061], ["Si", 0.275, 0.47, 0.9977], ["Si", 0.4961, 0.2725, 0.9979], ["Si", 0.774, 0.9718, 0.9986], ["Si", 0.4723, 0.7714, 0.9988], ["Si", 0.7883, 0.4977, 0.9976], ["Al", 0.5726, 0.0759, 0.632], ["O", 0.5481, 0.2254, 0.9519], ["O", 0.6397, 0.6329, 0.7228], ["Al", 0.2773, 0.6619, 0.7821], ["Al", 0.4231, 0.716, 0.9082], ["O", 0.2776, 0.288, 0.4646], ["Al", 0.1985, 0.5248, 0.6572], ["Al", 0.9266, 0.3914, 0.6726], ["O", 0.2465, 0.4838, 0.61], ["Al", 0.6336, 0.1185, 0.4947], ["O", 0.4474, 0.1519, 0.6062], ["Al", 0.8109, 0.0008, 0.5649], ["O", 0.3117, 0.0783, 0.7486], ["O", 0.1886, 0.6861, 0.6656], ["Al", 0.3823, 0.3437, 0.7026], ["Al", 0.1482, 0.2212, 0.6722], ["O", 0.8661, 0.8501, 0.5464], ["O", 0.6545, 0.7458, 0.8022], ["Al", 0.6464, 0.3647, 0.6558], ["O", 0.1908, 0.1882, 0.8043], ["O", 0.1205, 0.1235, 0.4373], ["O", 0.7473, 0.2688, 0.8156], ["O", 0.071, 0.8381, 0.8779], ["Al", 0.2505, 0.5397, 0.8558], ["O", 0.9088, 0.6522, 0.7296], ["Al", 0.3639, 0.168, 0.7937], ["O", 0.3103, 0.8266, 0.7985], ["O", 0.2121, 0.0288, 0.9538], ["Al", 0.9779, 0.4463, 0.5236], ["Al", 0.0538, 0.2089, 0.8332], ["Al", 0.7325, 0.3274, 0.8687], ["O", 0.7089, 0.0108, 0.9552], ["O", 0.8673, 0.3658, 0.4344], ["O", 0.8813, 0.3833, 0.9865], ["Al", 0.7797, 0.1143, 0.8351], ["Al", 0.1629, 0.1447, 0.7537], ["O", 0.9729, 0.35, 0.8199], ["O", 0.7672, 0.4705, 0.6725], ["Al", 0.3685, 0.8425, 0.6657], ["O", 0.8841, 0.0649, 0.673], ["O", 0.9074, 0.1215, 0.5862], ["O", 0.3751, 0.8823, 0.9873], ["Al", 0.9837, 0.4809, 0.8578], ["Al", 0.9661, 0.2763, 0.587], ["Al", 0.1302, 0.7982, 0.6311], ["Al", 0.6074, 0.7826, 0.7007], ["O", 0.7527, 0.1737, 0.887], ["O", 0.1917, 0.6753, 0.834], ["O", 0.6537, 0.1979, 0.6581], ["O", 0.7442, 0.5022, 0.7756], ["O", 0.6247, 0.6192, 0.4349], ["O", 0.835, 0.318, 0.6245], ["O", 0.7329, 0.8396, 0.6768], ["Al", 0.8596, 0.9207, 0.6928], ["O", 0.0404, 0.5149, 0.6751], ["O", 0.5488, 0.8844, 0.7424], ["O", 0.4126, 0.2747, 0.834], ["O", 0.9832, 0.6225, 0.8962], ["Al", 0.1741, 0.3475, 0.923], ["Al", 0.1055, 0.7254, 0.9184], ["O", 0.3896, 0.3746, 0.9881], ["Al", 0.2326, 0.4216, 0.5628], ["Al", 0.4585, 0.5761, 0.7032], ["Al", 0.6574, 0.7696, 0.8572], ["O", 0.5245, 0.4206, 0.6889], ["O", 0.8604, 0.363, 0.5478], ["O", 0.4317, 0.6233, 0.756], ["Al", 0.9484, 0.9671, 0.781], ["O", 0.031, 0.4831, 0.4706], ["Al", 0.385, 0.9294, 0.7615], ["O", 0.5386, 0.494, 0.814], ["O", 0.6409, 0.6216, 0.8814], ["O", 0.46, 0.984, 0.6594], ["O", 0.6087, 0.3836, 0.6006], ["Al", 0.3541, 0.3958, 0.4933], ["Al", 0.3365, 0.0885, 0.6438], ["Al", 0.8442, 0.3701, 0.7828], ["O", 0.3958, 0.5649, 0.8822], ["O", 0.2874, 0.4969, 0.8045], ["O", 0.8817, 0.8711, 0.9869], ["O", 0.0717, 0.2713, 0.9556], ["O", 0.8866, 0.3826, 0.7295], ["O", 0.9627, 0.9571, 0.4648], ["Al", 0.4497, 0.9787, 0.858], ["O", 0.0717, 0.7265, 0.9689], ["Al", 0.6775, 0.8962, 0.7776], ["Al", 0.54, 0.5085, 0.868], ["O", 0.5269, 0.0246, 0.4694], ["O", 0.8062, 0.5861, 0.5804], ["Al", 0.7878, 0.5369, 0.7228], ["O", 0.315, 0.2423, 0.6669], ["Al", 0.7608, 0.4359, 0.5839], ["O", 0.1863, 0.7113, 0.4608], ["O", 0.7742, 0.7795, 0.4661], ["O", 0.5795, 0.3617, 0.8854], ["Al", 0.452, 0.2489, 0.889], ["Al", 0.5016, 0.2751, 0.5714], ["Al", 0.6043, 0.6029, 0.778], ["O", 0.7003, 0.2074, 0.4571], ["O", 0.008, 0.755, 0.6049], ["O", 0.8185, 0.9344, 0.7491], ["O", 0.7054, 0.0263, 0.6066], ["O", 0.8292, 0.4528, 0.8788], ["O", 0.2446, 0.507, 0.515], ["O", 0.1352, 0.6676, 0.7504], ["O", 0.0723, 0.0089, 0.7479], ["O", 0.4731, 0.7207, 0.6745], ["O", 0.2658, 0.8825, 0.6261], ["Al", 0.9919, 0.6773, 0.7765], ["Al", 0.1317, 0.6025, 0.493], ["O", 0.5074, 0.829, 0.8732], ["O", 0.0451, 0.2937, 0.6399], ["Al", 0.8007, 0.6055, 0.9047], ["O", 0.5177, 0.0958, 0.8881], ["O", 0.2888, 0.9813, 0.8702], ["O", 0.2172, 0.4831, 0.9511], ["O", 0.2945, 0.8708, 0.7142], ["O", 0.9709, 0.8213, 0.8025], ["O", 0.3119, 0.4913, 0.6958], ["Al", 0.2243, 0.8299, 0.8538], ["O", 0.5024, 0.7109, 0.9538], ["O", 0.084, 0.3531, 0.5549], ["O", 0.8086, 0.7638, 0.8769], ["O", 0.7623, 0.5715, 0.9551], ["O", 0.1381, 0.4376, 0.876], ["Al", 0.0529, 0.6663, 0.6999], ["O", 0.9535, 0.6001, 0.8211], ["O", 0.9346, 0.0943, 0.8156], ["O", 0.4502, 0.0287, 0.8058], ["O", 0.703, 0.9772, 0.8239], ["O", 0.1814, 0.0611, 0.6669], ["O", 0.0269, 0.8419, 0.6867], ["O", 0.2659, 0.7508, 0.9047], ["O", 0.0125, 0.6094, 0.5323], ["O", 0.3716, 0.3439, 0.5472], ["O", 0.3028, 0.2427, 0.9106], ["Al", 0.8414, 0.8971, 0.4925], ["Al", 0.1491, 0.9423, 0.7044], ["Al", 0.6416, 0.1184, 0.9253], ["Al", 0.2143, 0.0946, 0.9052], ["Al", 0.4134, 0.4022, 0.7983], ["O", 0.5905, 0.2054, 0.5362], ["O", 0.3671, 0.868, 0.4383], ["O", 0.1206, 0.2612, 0.7222], ["O", 0.4032, 0.3017, 0.7558], ["Al", 0.9125, 0.6998, 0.567], ["O", 0.4704, 0.4627, 0.4664], ["Al", 0.9552, 0.7466, 0.8538], ["O", 0.7542, 0.0215, 0.5142], ["O", 0.0909, 0.171, 0.8826], ["Al", 0.8068, 0.1422, 0.6343]]}, "structure_after_r2scan": {"lattice_angstrom": [[10.88, 0.0, 0.0], [0.0, 10.88, 0.0], [0.0, 0.0, 32.276]], "sites_fractional": [["Si", 0.0182, 0.0216, 0.4229], ["Si", 0.225, 0.2265, 0.4237], ["Si", 0.9722, 0.4611, 0.4196], ["Si", 0.261, 0.7729, 0.4203], ["Si", 0.4717, 0.9722, 0.4254], ["Si", 0.7605, 0.2664, 0.4175], ["Si", 0.5191, 0.5192, 0.4231], ["Si", 0.7239, 0.7257, 0.4227], ["Si", 0.1244, 0.3674, 0.3794], ["Si", 0.3727, 0.1214, 0.3829], ["Si", 0.1228, 0.8811, 0.3792], ["Si", 0.3723, 0.6248, 0.3818], ["Si", 0.6202, 0.3783, 0.3786], ["Si", 0.8739, 0.1226, 0.3795], ["Si", 0.6186, 0.8716, 0.3818], ["Si", 0.8746, 0.6235, 0.3824], ["Si", 0.9975, 0.2466, 0.3364], ["Si", 0.2506, 0.0021, 0.3371], ["Si", 0.9992, 0.7493, 0.3386], ["Si", 0.2491, 0.4992, 0.3384], ["Si", 0.4963, 0.2474, 0.3384], ["Si", 0.7466, 0.9962, 0.3384], ["Si", 0.4975, 0.7478, 0.3376], ["Si", 0.7502, 0.5008, 0.3372], ["Si", 0.125, 0.125, 0.2949], ["Si", 0.375, 0.375, 0.2949], ["Si", 0.125, 0.625, 0.2949], ["Si", 0.375, 0.875, 0.2949], ["Si", 0.625, 0.125, 0.2949], ["Si", 0.875, 0.375, 0.2949], ["Si", 0.625, 0.625, 0.2949], ["Si", 0.875, 0.875, 0.2949], ["Si", 0.0, 0.0, 0.2528], ["Si", 0.25, 0.25, 0.2528], ["Si", 0.0, 0.5, 0.2528], ["Si", 0.25, 0.75, 0.2528], ["Si", 0.5, 0.0, 0.2528], ["Si", 0.75, 0.25, 0.2528], ["Si", 0.5, 0.5, 0.2528], ["Si", 0.75, 0.75, 0.2528], ["Si", 0.125, 0.375, 0.2107], ["Si", 0.375, 0.125, 0.2107], ["Si", 0.125, 0.875, 0.2107], ["Si", 0.375, 0.625, 0.2107], ["Si", 0.625, 0.375, 0.2107], ["Si", 0.875, 0.125, 0.2107], ["Si", 0.625, 0.875, 0.2107], ["Si", 0.875, 0.625, 0.2107], ["Si", 0.0, 0.25, 0.1685], ["Si", 0.25, 0.0, 0.1685], ["Si", 0.0, 0.75, 0.1685], ["Si", 0.25, 0.5, 0.1685], ["Si", 0.5, 0.25, 0.1685], ["Si", 0.75, 0.0, 0.1685], ["Si", 0.5, 0.75, 0.1685], ["Si", 0.75, 0.5, 0.1685], ["Si", 0.125, 0.125, 0.1264], ["Si", 0.375, 0.375, 0.1264], ["Si", 0.125, 0.625, 0.1264], ["Si", 0.375, 0.875, 0.1264], ["Si", 0.625, 0.125, 0.1264], ["Si", 0.875, 0.375, 0.1264], ["Si", 0.625, 0.625, 0.1264], ["Si", 0.875, 0.875, 0.1264], ["Si", 0.9967, 0.009, 0.084], ["Si", 0.2519, 0.2467, 0.0838], ["Si", 0.003, 0.5011, 0.0854], ["Si", 0.247, 0.7501, 0.0842], ["Si", 0.5008, 0.9997, 0.0826], ["Si", 0.7504, 0.2507, 0.0814], ["Si", 0.5002, 0.5013, 0.0821], ["Si", 0.7467, 0.7488, 0.0846], ["Si", 0.1275, 0.3763, 0.0436], ["Si", 0.3772, 0.1256, 0.0388], ["Si", 0.1271, 0.8868, 0.0447], ["Si", 0.3675, 0.6246, 0.0401], ["Si", 0.6312, 0.3825, 0.0377], ["Si", 0.877, 0.1285, 0.0362], ["Si", 0.6222, 0.8681, 0.0401], ["Si", 0.8792, 0.6282, 0.0446], ["Si", 0.9878, 0.2856, 0.9977], ["Si", 0.2645, 0.9828, 0.9979], ["Si", 0.9831, 0.779, 0.007], ["Si", 0.2707, 0.4711, 0.9988], ["Si", 0.487, 0.2705, 0.9979], ["Si", 0.769, 0.97, 0.9994], ["Si", 0.4674, 0.7693, 0.9987], ["Si", 0.7824, 0.4947, 0.9984], ["Al", 0.5697, 0.072, 0.6297], ["O", 0.5313, 0.2194, 0.9505], ["O", 0.624, 0.6263, 0.7245], ["Al", 0.2583, 0.6532, 0.7817], ["Al", 0.4051, 0.7109, 0.9094], ["O", 0.2741, 0.2907, 0.4662], ["Al", 0.1716, 0.5088, 0.6579], ["Al", 0.9028, 0.3859, 0.6785], ["O", 0.2089, 0.5389, 0.605], ["Al", 0.6286, 0.1209, 0.4937], ["O", 0.4442, 0.1589, 0.6072], ["Al", 0.8109, 0.0053, 0.5636], ["O", 0.2987, 0.0718, 0.747], ["O", 0.1667, 0.6703, 0.6678], ["Al", 0.3697, 0.3342, 0.7036], ["Al", 0.1356, 0.1999, 0.6678], ["O", 0.8686, 0.8566, 0.5464], ["O", 0.6326, 0.7393, 0.8026], ["Al", 0.6344, 0.3596, 0.6564], ["O", 0.1713, 0.1806, 0.8011], ["O", 0.1199, 0.1255, 0.4376], ["O", 0.7309, 0.2611, 0.8167], ["O", 0.0535, 0.8306, 0.8774], ["Al", 0.2344, 0.5363, 0.8567], ["O", 0.8906, 0.6384, 0.7309], ["Al", 0.3447, 0.1585, 0.7936], ["O", 0.2943, 0.8172, 0.7953], ["O", 0.2044, 0.0237, 0.9541], ["Al", 0.9714, 0.4491, 0.5217], ["Al", 0.0369, 0.1975, 0.832], ["Al", 0.7162, 0.3184, 0.8701], ["O", 0.7006, 0.0076, 0.9561], ["O", 0.8648, 0.3661, 0.4342], ["O", 0.878, 0.3837, 0.9853], ["Al", 0.7643, 0.1054, 0.8351], ["Al", 0.1462, 0.13, 0.7508], ["O", 0.9576, 0.3416, 0.8213], ["O", 0.7493, 0.4647, 0.675], ["Al", 0.362, 0.8319, 0.6613], ["O", 0.8782, 0.0552, 0.6728], ["O", 0.9036, 0.1273, 0.5856], ["O", 0.3708, 0.8804, 0.9861], ["Al", 0.9682, 0.4727, 0.8596], ["Al", 0.9682, 0.2814, 0.5877], ["Al", 0.1695, 0.7119, 0.6141], ["Al", 0.5931, 0.774, 0.7011], ["O", 0.7363, 0.1643, 0.8871], ["O", 0.1771, 0.6709, 0.8336], ["O", 0.6493, 0.1939, 0.6571], ["O", 0.7233, 0.4946, 0.7778], ["O", 0.6247, 0.6195, 0.4361], ["O", 0.8473, 0.3096, 0.6312], ["O", 0.7145, 0.8359, 0.6763], ["Al", 0.8439, 0.9116, 0.693], ["O", 0.0172, 0.5018, 0.676], ["O", 0.5321, 0.8769, 0.7418], ["O", 0.3943, 0.2638, 0.8345], ["O", 0.9661, 0.6169, 0.8967], ["Al", 0.1673, 0.351, 0.9256], ["Al", 0.0885, 0.7209, 0.9187], ["O", 0.3828, 0.374, 0.9865], ["Al", 0.2213, 0.4407, 0.5616], ["Al", 0.4396, 0.5678, 0.7022], ["Al", 0.6395, 0.762, 0.8577], ["O", 0.5098, 0.4121, 0.6887], ["O", 0.8569, 0.3734, 0.5519], ["O", 0.4116, 0.6091, 0.755], ["Al", 0.9352, 0.9563, 0.7787], ["O", 0.0266, 0.4837, 0.4691], ["Al", 0.3674, 0.9214, 0.7591], ["O", 0.5166, 0.4884, 0.815], ["O", 0.6264, 0.6131, 0.8814], ["O", 0.4514, 0.9776, 0.6549], ["O", 0.6087, 0.3857, 0.601], ["Al", 0.3483, 0.4033, 0.4933], ["Al", 0.3363, 0.0903, 0.6437], ["Al", 0.8255, 0.3644, 0.7861], ["O", 0.3796, 0.5603, 0.8827], ["O", 0.2686, 0.4892, 0.8055], ["O", 0.8766, 0.8699, 0.9868], ["O", 0.0629, 0.2673, 0.9544], ["O", 0.8651, 0.3725, 0.7328], ["O", 0.9606, 0.9623, 0.4645], ["Al", 0.4335, 0.9712, 0.8576], ["O", 0.0612, 0.7216, 0.9693], ["Al", 0.6591, 0.8896, 0.778], ["Al", 0.523, 0.5018, 0.8691], ["O", 0.5259, 0.0251, 0.4681], ["O", 0.7967, 0.6014, 0.5816], ["Al", 0.7666, 0.531, 0.7257], ["O", 0.304, 0.2301, 0.6693], ["Al", 0.7514, 0.453, 0.5831], ["O", 0.1818, 0.7161, 0.4591], ["O", 0.7746, 0.7806, 0.4661], ["O", 0.5624, 0.3539, 0.8848], ["Al", 0.4373, 0.2395, 0.8911], ["Al", 0.4943, 0.2802, 0.571], ["Al", 0.5827, 0.5957, 0.7791], ["O", 0.6988, 0.2134, 0.4582], ["O", 0.0226, 0.7407, 0.602], ["O", 0.7993, 0.9276, 0.7491], ["O", 0.7042, 0.0261, 0.6053], ["O", 0.813, 0.4446, 0.8794], ["O", 0.2385, 0.5174, 0.5135], ["O", 0.1179, 0.6555, 0.7499], ["O", 0.0621, 0.992, 0.7453], ["O", 0.4627, 0.7101, 0.6746], ["O", 0.2856, 0.8188, 0.6156], ["Al", 0.9771, 0.6666, 0.7767], ["Al", 0.122, 0.6074, 0.4898], ["O", 0.4889, 0.8206, 0.8729], ["O", 0.074, 0.2936, 0.6313], ["Al", 0.785, 0.5993, 0.9054], ["O", 0.5019, 0.0858, 0.8885], ["O", 0.2723, 0.9742, 0.8693], ["O", 0.2108, 0.4863, 0.9521], ["O", 0.2814, 0.866, 0.7087], ["O", 0.9538, 0.8116, 0.8018], ["O", 0.2957, 0.4757, 0.6914], ["Al", 0.2066, 0.8248, 0.8539], ["O", 0.4919, 0.7066, 0.9532], ["O", 0.0799, 0.3621, 0.5531], ["O", 0.7916, 0.7563, 0.876], ["O", 0.7499, 0.5673, 0.9558], ["O", 0.1232, 0.4338, 0.8776], ["Al", 0.0305, 0.6633, 0.6989], ["O", 0.9402, 0.59, 0.8215], ["O", 0.917, 0.0853, 0.8127], ["O", 0.4314, 0.0199, 0.8051], ["O", 0.6837, 0.9705, 0.8242], ["O", 0.1793, 0.041, 0.6595], ["O", 0.9941, 0.8289, 0.6922], ["O", 0.2483, 0.7443, 0.9042], ["O", 0.0023, 0.6119, 0.5295], ["O", 0.3642, 0.3618, 0.551], ["O", 0.2846, 0.2385, 0.9099], ["Al", 0.8394, 0.9009, 0.4916], ["Al", 0.1288, 0.9223, 0.6981], ["Al", 0.6262, 0.1084, 0.9259], ["Al", 0.1959, 0.0889, 0.9057], ["Al", 0.3936, 0.3932, 0.7999], ["O", 0.5766, 0.2069, 0.5351], ["O", 0.3656, 0.8692, 0.4378], ["O", 0.0918, 0.2358, 0.7166], ["O", 0.3846, 0.2959, 0.7564], ["Al", 0.9123, 0.7057, 0.5663], ["O", 0.4675, 0.4662, 0.467], ["Al", 0.9386, 0.7385, 0.8535], ["O", 0.7497, 0.0242, 0.5138], ["O", 0.0708, 0.148, 0.88], ["Al", 0.8062, 0.1393, 0.6344]]}, "definitions": "The barrier for holes is the channel's valence edge less the insulator's, and that for electrons is the insulator's conduction edge less the channel's. By our own rule, the glass's valence edge passes over one filled level for every 20 anions, which in oxides usually puts it 0.2 to 0.7 eV under the highest, and with nitrogen can put it further. Its conduction edge passes over up to as many empty levels that are spread over fewer than ten atoms.", "run_times": ["r²SCAN and HSE06 on the channel's crystal in our DFT code (8 atoms): 26 s on 16 vCPUs (Intel Xeon).", "melt, quench and vibrations of the glass with PET-MAD, 6 runs (125 atoms): 1,840 to 2,189 s each on 4 vCPUs (Intel Xeon).", "r²SCAN relaxation of the glass in our DFT code, 6 runs (125 atoms): 111 to 282 s each on 16 vCPUs (AMD EPYC, Intel Xeon).", "levels of the glass in our DFT code, once with HSE06 and twice with dielectric-dependent PBE0, 6 runs (125 atoms): 141 to 354 s each on 16 vCPUs (AMD EPYC, Intel Xeon).", "melt and quench of the insulator on the channel with PET-MAD, 10 runs (239 atoms): 743 to 2,150 s each on 16 vCPUs (AMD EPYC, Intel Xeon).", "r²SCAN relaxation of the stack in our DFT code, 10 runs (239 atoms): 76 to 174 s each on 16 vCPUs (AMD EPYC, Intel Xeon)."]}